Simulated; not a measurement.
{"compound": "Hf(C7H13N2)2(NEt2)2", "formula": "C22H46HfN6", "g_per_mol": 573.1, "ligands_with_charges_guessed_from_their_bond_lengths": {"C7H13N2": "CN=C(C)C=C(C)[N-]C, bound by 2 N in the start", "NEt2": "CC[N-]CC, bound by 1 N in the start"}, "crystal": "This packing is hypothetical. The start is the measured structure of Zr(C7H13N2)2(NEt2)2 (at 183 K, Pier Luigi Franceschini et al., 2003, doi:10.1021/ic034328f; COD 4312382), with its Zr replaced by Hf. A real crystal of the compound, if there is one, may pack or join in another way, which would probably make it less volatile. As it's used here, it's in P2_1/c and is made of molecules, with 4 C22H46HfN6 in a primitive cell.", "method": "Plane-wave PAW DFT in VASP 6.6.1, at 520 eV, without spin–orbit coupling. rev-vdW-DF2 relaxed the crystal, with its cell and in its starting symmetry unless a mode at Γ proved clearly unstable, and the free molecule. r²SCAN-D4, r²SCAN+rVV10 and, in all but the dearest crystals, PBE0-D4 are single points on those structures. The compound is taken to stay this crystal and to evaporate whole: melting, other crystal forms, the loss of a ligand and decomposition weren't calculated, so a value doesn't show that it can be sublimed. Each molecule is in a cube that keeps it over 9 Å from its images, with a dipole correction. The crystal's k-mesh is 2×1×1 for its energies, in a primitive cell of 9.2×14.2×19.5 Å, and repeats over at least 10.5 Å for its relaxation. PBE0's exact exchange is cut off at 7 Å in both phases. No larger or smaller molecule was tried in the vapour. Its vibrations weren't calculated, so it has no vapour pressure, and the crystal's stability is untested.", "known_errors": ["In a check against measurements, rev-vdW-DF2 met our marks for enthalpies and temperatures, but missed our mark for changes between like compounds. They're mostly halides, carbonyls, cyclopentadienyls and β-diketonates, with no amide or alkoxide. Some vibrations, single points and gases' shapes were redone after its first scores.", "On 69 measured crystals the enthalpy's mean error was 13% in rev-vdW-DF2, 13% in r²SCAN-D4, 19% in r²SCAN+rVV10 and 11% in PBE0-D4, with biases of +8%, +3%, +17% and +3%. Part of that is the measurements', as two of one compound differ by 13% on average, in the 39 that have several. In rev-vdW-DF2 the change between 92 like pairs was off by 14 kJ/mol (81% of its mean size), with the right sign in 40 of the 53 changes of 10 kJ/mol or more.", "On 29, the kelvins at which a measured pressure is reached were off by 8%, 12%, 8% and 12%, in that order of methods, and the pressures by a mean 1.0, 1.6, 1.0 and 1.7 powers of ten. For the 16 metal-organics, hypothetical packings included, log10 of the calculated pressure over the measured one averaged +1.2, +1.9, +0.1 and +2.4, and 9 M(acac)3's entropies of sublimation were 12 to 20% too high, which r²SCAN+rVV10's high enthalpies offset.", "Hypothetical packings were off by 24% in 25 enthalpies and 15% in 6 temperatures, in rev-vdW-DF2. The worst temperature, ZrBr4's, was off by -44%.", "A second DFT program, our DFT code, repeated 44 early crystals' static energies on the same structures. It differed by a mean 1.5% in r²SCAN+rVV10, but was always lower in rev-vdW-DF2: by 4 to 7% for compounds with carbon, and by up to 18% for halides.", "In small crystals, 680 eV (six tested) or finer grids (five) moved the static energies by 0.6% at most. Another 3 Å on the least vacuum and the mesh's least repeat (eleven) moved them by up to 0.3%, or 2% in SbI3. A larger cell for the vibrations moved six crystals' entropies by up to 1.6%, and their lowest optical modes by up to 7%, but in 39 whose first cell had forces of over 0.04 eV/Å it moved the entropy by up to 6%, and in 17 of those a low mode by 10 to 58%. ", "For a random 30 early molecules of over 35 atoms, a longer search of the gas's shapes, from another seed, gained at most 0.6 kJ/mol (0.3% of the static energy). "], "spin": {"net_unpaired_electrons": "0", "about": "No other spin of the crystal's own molecule was calculated."}, "sublimation": [{"change": "Hf(C7H13N2)2(NEt2)2, crystal → Hf(C7H13N2)2(NEt2)2, gas", "static_energy_kJ_per_mol": {"rev-vdW-DF2": 149.5, "r²SCAN-D4": 129.8, "r²SCAN+rVV10": 154.5, "PBE0-D4": 119.3, "range": "35.2 kJ/mol, 25% of their mean size"}, "enthalpy_at_298_K_kJ_per_mol_guessed_as_2RT_less": {"rev-vdW-DF2": 144.6, "r²SCAN-D4": 124.9, "r²SCAN+rVV10": 149.5, "PBE0-D4": 114.4, "range": "35.1 kJ/mol, 26% of their mean size"}}], "parts_of_the_first_static_energy_kJ_per_mol": {"parting_the_rigid_molecules_in_rev-vdW-DF2": 154.5, "their_relaxing_in_the_gas_in_rev-vdW-DF2": -5.0, "the_D4_term_of_r²SCAN-D4": 91.1, "the_D4_term_of_PBE0-D4": 140.6}, "in_rev-vdW-DF2": {"mean_bonds_Å": {"relaxed_crystal": {"Hf–N": 2.2}, "gas": {"Hf–N": 2.201}}, "crystal": {"density_g_per_cm3": 1.509, "short_contacts_between_molecules_Å": {"H···H": 2.13, "C···H": 2.7, "C···C": 3.47}, "space_group": "P2_1/c", "hall_symbol": "-P 2ybc", "cell_Å_and_degrees": [9.234, 14.211, 20.188, 90.0, 107.763, 90.0], "fractional_sites": "Hf 0.7969 0.7393 0.8409; N 0.9366 0.7183 0.7664; N 0.7522 0.8728 0.7818; N 0.8153 0.5833 0.8453; N 0.5896 0.6962 0.7514; N 0.6647 0.7480 0.9089; N 0.9956 0.7912 0.9136; C 0.7827 0.8160 0.6740; C 0.6949 0.5525 0.7229; C 0.8938 0.7454 0.7003; C 0.7280 0.8810 0.7131; C 0.7846 0.5258 0.7900; C 0.5935 0.6296 0.7056; C 0.9681 0.7033 0.6502; C 0.6400 0.9644 0.6746; C 0.8458 0.4266 0.7987; C 0.4848 0.6333 0.6326; C 0.0687 0.6566 0.7897; C 0.7174 0.9547 0.8181; C 0.8895 0.5417 0.9136; C 0.4592 0.7597 0.7332; C 0.5514 0.6285 0.9715; C 0.5435 0.8832 0.9527; C 0.1366 0.9463 0.9366; C 0.1980 0.7101 0.0090; C 0.5383 0.6834 0.9045; C 0.6822 0.8193 0.9630; C 0.0996 0.8554 0.8936; C 0.0487 0.7658 0.9872; H 0.7519 0.8292 0.6182; H 0.6883 0.5020 0.6814; H 0.0904 0.7207 0.6654; H 0.9153 0.7294 0.5973; H 0.9595 0.6258 0.6497; H 0.5312 0.9734 0.6860; H 0.6163 0.9559 0.6182; H 0.7033 0.0307 0.6901; H 0.9707 0.4252 0.8216; H 0.8161 0.3896 0.7485; H 0.7990 0.3861 0.8341; H 0.3650 0.6287 0.6319; H 0.5066 0.5762 0.6005; H 0.4976 0.7012 0.6083; H 0.0459 0.5863 0.7650; H 0.0983 0.6471 0.8464; H 0.1695 0.6864 0.7785; H 0.7759 0.0189 0.8084; H 0.7567 0.9417 0.8745; H 0.5941 0.9700 0.8027; H 0.8998 0.5953 0.9540; H 0.0052 0.5153 0.9184; H 0.8234 0.4825 0.9252; H 0.4534 0.8035 0.6871; H 0.4669 0.8070 0.7773; H 0.3508 0.7205 0.7219; H 0.6588 0.5884 0.9883; H 0.4563 0.5784 0.9631; H 0.5475 0.6751 0.0146; H 0.5051 0.9110 0.8992; H 0.5721 0.9428 0.9892; H 0.4470 0.8457 0.9618; H 0.0314 0.9825 0.9375; H 0.2016 0.9946 0.9136; H 0.2058 0.9336 0.9910; H 0.2300 0.6914 0.0647; H 0.2926 0.7510 0.0011; H 0.1879 0.6446 0.9786; H 0.5327 0.6330 0.8623; H 0.4274 0.7213 0.8889; H 0.7823 0.8627 0.9647; H 0.7081 0.7867 0.0154; H 0.0465 0.8742 0.8386; H 0.2083 0.8195 0.8960; H 0.9589 0.7237 0.9988; H 0.0628 0.8291 0.0209"}, "gas": {"Hf(C7H13N2)2(NEt2)2": {"search": "The learned potential OrbMol-v2 relaxed 40 shaken starts, with any groups turned, and no other isomer tried. DFT relaxed the shape that it has in the crystal's start, and the potential's lowest. They ended within 0.3 kJ/mol.", "ligand_atoms_at_bonding_distance": "Hf has 6 N", "dipole_D": 2.27, "structure_Å": "Hf 0.107 -0.253 -0.021; N -0.648 1.378 -1.435; N 1.880 1.072 -0.127; N -2.071 -0.621 0.165; N -0.441 1.203 1.653; N 0.623 -1.692 1.420; N 0.684 -1.403 -1.682; C 0.746 3.154 -0.596; C -2.732 1.551 0.994; C -0.380 2.672 -1.303; C 1.865 2.411 -0.187; C -3.010 0.302 0.417; C -1.558 1.921 1.692; C -1.259 3.704 -1.971; C 3.113 3.189 0.163; C -4.458 -0.003 0.107; C -1.639 3.161 2.552; C -1.664 0.992 -2.412; C 3.174 0.422 0.082; C -2.525 -1.959 -0.212; C 0.602 1.523 2.625; C -0.716 -3.234 2.914; C 2.802 -2.472 2.429; C 2.629 -1.296 -3.298; C -0.345 -3.348 -2.922; C -0.134 -1.836 2.670; C 1.744 -2.627 1.329; C 1.241 -0.785 -2.892; C 0.571 -2.858 -1.793; H 0.843 4.239 -0.535; H -3.576 2.236 1.083; H -1.184 3.641 -3.069; H -0.973 4.719 -1.669; H -2.318 3.540 -1.710; H 3.511 2.892 1.147; H 2.910 4.266 0.175; H 3.914 3.004 -0.572; H -4.584 -0.350 -0.932; H -5.084 0.884 0.261; H -4.842 -0.805 0.758; H -1.580 2.907 3.624; H -2.580 3.698 2.382; H -0.798 3.839 2.335; H -2.676 1.325 -2.114; H -1.676 -0.103 -2.498; H -1.451 1.408 -3.413; H 3.928 0.746 -0.659; H 3.053 -0.663 -0.026; H 3.584 0.616 1.091; H -1.661 -2.634 -0.253; H -3.011 -1.974 -1.206; H -3.238 -2.379 0.520; H 1.055 2.515 2.439; H 1.396 0.766 2.555; H 0.218 1.513 3.660; H -1.323 -3.563 2.056; H -1.363 -3.221 3.806; H 0.065 -3.991 3.086; H 3.176 -1.437 2.472; H 3.656 -3.141 2.234; H 2.403 -2.727 3.423; H 3.339 -1.213 -2.460; H 3.018 -0.699 -4.138; H 2.611 -2.348 -3.623; H -0.455 -4.443 -2.876; H 0.056 -3.096 -3.916; H -1.347 -2.896 -2.839; H -0.962 -1.110 2.645; H 0.488 -1.558 3.548; H 2.225 -2.490 0.346; H 1.389 -3.680 1.335; H 1.304 0.300 -2.713; H 0.554 -0.911 -3.757; H 0.197 -3.246 -0.832; H 1.569 -3.327 -1.929"}}}, "run_times": ["r²SCAN single point on a molecule, to choose its spin, in VASP (75 atoms): 43 s on 32 vCPUs (AMD EPYC).", "rev-vdW-DF2 relaxation of a crystal and its cell in VASP (300 atoms): 2,002 s on 32 vCPUs (AMD EPYC).", "single points on a crystal, up to r²SCAN+rVV10, in VASP (300 atoms): 814 s on 32 vCPUs (AMD EPYC).", "single points on a crystal, up to PBE0, in VASP (300 atoms): 5,324 s on 32 vCPUs (AMD EPYC).", "rev-vdW-DF2 single point on a molecule in its crystal's shape, in VASP (75 atoms): 124 s on 32 vCPUs (AMD EPYC).", "a search of a molecule's shapes, with the learned potential OrbMol-v2 (75 atoms): 296 s on 8 vCPUs (AMD EPYC).", "rev-vdW-DF2 relaxation of a molecule in VASP, 2 runs (75 atoms): 494 to 602 s each on 32 vCPUs (AMD EPYC, Intel Xeon).", "single points on a molecule, up to r²SCAN+rVV10, in VASP (75 atoms): 491 s on 32 vCPUs (AMD EPYC).", "single points on a molecule, up to PBE0, in VASP (75 atoms): 1,430 s on 32 vCPUs (AMD EPYC)."]}